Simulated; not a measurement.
{"formula": "La2RhCuZn4", "space_group": "Amm2", "property": "plasma frequency and Fermi velocity", "method": {"name": "r²SCAN", "program": "The DFT code and BoltzTraP2 26.3.1", "known_error": "In our tests on 28 metals, its plasma frequencies missed the measured ones by 13% in the median and were mostly too high, most of all in the magnets Fe and FeSn, at 1.7 and 2.6 times the measured."}, "notes": ["BoltzTraP2 interpolated the bands from 1540 irreducible k-points. The sums over the Fermi surface are at 300 K, without spin–orbit coupling. The plasma frequency is Drude's, unscreened. All electrons are taken to have one mean free path λ, which isn't calculated. Correlations that make electrons heavier are left out."], "values": {"plasma_frequency_eV": 3.84, "rms_fermi_velocity_1e5_m_per_s": 5.02, "resistivity_times_mean_free_path_1e-16_ohm_m2": 17.5, "lowest_plasma_frequency_eV": 2.9, "highest_plasma_frequency_eV": 4.83, "resistivity_times_mean_free_path_along_best_axis_1e-16_ohm_m2": 11.6, "resistivity_times_mean_free_path_along_worst_axis_1e-16_ohm_m2": 27.7}, "structure": {"cell": {"a": 7.386, "b": 4.233, "c": 9.88}, "sites": [["La", "2a", 0, 0, 0], ["La", "2b", 0.5, 0, 0.1224], ["Rh", "2a", 0, 0, 0.2666], ["Cu", "2b", 0.5, 0, 0.8387], ["Zn", "4c", 0.1989, 0, 0.7153], ["Zn", "4c", 0.3096, 0, 0.4043]], "relaxed_in": "r²SCAN", "starting_structure": "a calculated one from the Open Quantum Materials Database"}, "ground_state": {"method": "r²SCAN", "program": "dft", "energy_above_hull_meV_per_atom": 16, "magnetic_order": "none"}, "notes_on_the_results": {"notes": ["The plasma frequency is 4.83 eV along b, 3.55 along a and 2.90 along c, with a root mean square of 3.84. On their own k-mesh, these sums have 0.43 states per eV and atom at the Fermi level.", "The resistivity times λ is 11.6 × 10⁻¹⁶ Ω m² along b, 20.4 along a and 27.7 along c, with a harmonic mean of 17.5."]}, "run_times": {"this_property": ["r²SCAN single point with band energies (8 atoms, 288 k-points, bands at 102 k-points): 27 s on 4 vCPUs (AMD EPYC).", "r²SCAN single point with band energies, 6 runs (8 atoms, 288 k-points): from 14 s (bands at 228 k-points) to 68 s (bands at 1,540 k-points) on 16 vCPUs (AMD EPYC), summing to 3.0 min.", "BoltzTraP2, band interpolation and Boltzmann transport, 4 runs (8 atoms, 5 bands): from 5 s (102 irreducible k-points) to 19 s (1,540 irreducible k-points) on 4 vCPUs (AMD EPYC), summing to 38 s.", "Together these used 52 vCPU-minutes."]}}